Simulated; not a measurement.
{"formula": "C14H12N2O10Pd", "space_group": "P-1", "property": "orbital make-up of the electronic states", "method": {"name": "r²SCAN+rVV10, with Löwdin's projections of the states", "program": "our DFT code", "known_error": "In our tests on 61 crystals, our DFT code and VASP agreed within 0.05 eV on a centre and 1 point on a share nine times in ten, but another choice of orbitals often changes a share by 10 to 60% of itself, and typically moves a centre by 0.1 eV, or by 0.3 for an early metal's d and 0.7 for a metal's p."}, "notes": ["Our DFT code projects the states on free atoms' orbitals, made orthogonal by Löwdin's method, and our own script averages over energy, so counts and shares are approximate.", "A shell's centre is the mean energy of the middle 80% of its filled states, over all its element's atoms, and its marks are the means around their 10% and 90% points. Its count includes its share of the bonds, so a formally empty shell has one too.", "Energies are from the valence-band top, and states are counted down to −12 eV. A shell may have gaps between its marks, so its centre is a mean and needn't be a level. Weight in a distant band can pull a mark far out, and the centre too.", "The shares of the highest filled and the lowest empty state are means over any states that are degenerate with them. Those within 0.3 eV can differ, since a flatter band nearby can outweigh that state.", "The rest of the states lies in shells that aren't named, such as most elements' outer s, or in no orbital, as between the atoms. Most metals' empty p shells aren't projected on, so their neighbours' counts and shares take in part of that weight.", "The remaining notes are on the crystal's structure and ground state.", "In a crystal of molecules, the gap in r²SCAN+rVV10 was typically 35 to 45% narrower than by G₀W₀ in our tests."], "caution": "Some of these results are doubtful; see the notes after them.", "structure": {"cell": {"a": 7.748, "b": 9.933, "c": 10.273, "alpha": 85.59, "beta": 88.25, "gamma": 74.06}, "sites": [["N", "2i", 0.0409, 0.4749, 0.1987], ["N", "2i", 0.1704, 0.11, 0.4191], ["H", "2i", 0.019, 0.8177, -0.0112], ["H", "2i", 0.0911, 0.0371, 0.736], ["H", "2i", 0.2341, 0.2037, 0.858], ["H", "2i", 0.2663, 0.9633, 0.0802], ["H", "2i", 0.2862, 0.605, 0.9741], ["H", "2i", 0.2942, 0.5653, 0.3645], ["H", "2i", 0.3417, 0.822, 0.6936], ["H", "2i", 0.3896, 0.9734, 0.8957], ["H", "2i", 0.4072, 0.8218, 0.9571], ["H", "2i", 0.3663, 0.4337, 0.4623], ["H", "2i", 0.4447, 0.5238, 0.6841], ["H", "2i", 0.4638, 0.7944, 0.4643], ["Pd", "2i", 0.0986, 0.2905, 0.3071], ["C", "2i", 0.0256, 0.7212, 0.048], ["C", "2i", 0.0497, 0.7446, 0.4463], ["C", "2i", 0.1025, 0.4146, 0.794], ["C", "2i", 0.0997, 0.1247, 0.5408], ["C", "2i", 0.1141, 0.2892, 0.8679], ["C", "2i", 0.1553, 0.0222, 0.6411], ["C", "2i", 0.1765, 0.4842, 0.1156], ["C", "2i", 0.1736, 0.6053, 0.0391], ["C", "2i", 0.2557, 0.4287, 0.7057], ["C", "2i", 0.2918, 0.9026, 0.6162], ["C", "2i", 0.2932, 0.9913, 0.3924], ["C", "2i", 0.3231, 0.3511, 0.1071], ["C", "2i", 0.3512, 0.9666, 0.2533], ["C", "2i", 0.361, 0.8869, 0.4904], ["O", "2i", 0.0832, 0.6595, 0.5495], ["O", "2i", 0.1394, 0.725, 0.3449], ["O", "2i", 0.2175, 0.989, 0.1732], ["O", "2i", 0.2991, 0.3553, 0.6133], ["O", "2i", 0.3022, 0.2446, 0.1798], ["O", "2i", 0.323, 0.9174, 0.9474], ["O", "2i", 0.3324, 0.5204, 0.7417], ["O", "2i", 0.3823, 0.4717, 0.3735], ["O", "2i", 0.4507, 0.3435, 0.0308], ["O", "2i", 0.4899, 0.0767, 0.7754]], "relaxed_in": "r²SCAN+rVV10", "starting_structure": "a measured one from the Crystallography Open Database"}, "values": {"filled_shells": {"N 2p": {"electrons_per_atom": 3.5, "centre_eV": -5.41, "lower_mark_eV": -9.9, "upper_mark_eV": -2.1}, "H 1s": {"electrons_per_atom": 0.5, "centre_eV": -6.46, "lower_mark_eV": -10.1, "upper_mark_eV": -3.6}, "Pd 4d": {"electrons_per_atom": 8.6, "centre_eV": -1.34, "lower_mark_eV": -5.2, "upper_mark_eV": 0.0}, "C 2p": {"electrons_per_atom": 2.4, "centre_eV": -5.39, "lower_mark_eV": -10.2, "upper_mark_eV": -1.5}, "O 2p": {"electrons_per_atom": 4.7, "centre_eV": -3.77, "lower_mark_eV": -7.8, "upper_mark_eV": -1.0}}, "shares_within_0.3_eV_of_the_valence_band_top_percent": {"Pd 4d": 64, "O 2p": 25, "C 2p": 2, "N 2p": 2, "the rest": 7}, "shares_within_0.3_eV_of_the_conduction_band_bottom_percent": {"C 2p": 49, "N 2p": 20, "O 2p": 14, "Pd 4d": 10, "the rest": 6}, "shares_of_the_highest_filled_state_percent": {"Pd 4d": 65, "O 2p": 17, "N 2p": 4, "C 2p": 3, "the rest": 11}, "shares_of_the_lowest_empty_state_percent": {"C 2p": 53, "N 2p": 20, "O 2p": 13, "Pd 4d": 8, "the rest": 6}}, "ground_state": {"method": "r²SCAN+rVV10", "program": "our DFT code", "energy_above_hull_meV_per_atom": 185, "magnetic_order": "none"}, "notes_on_the_results": {"notes": ["What a shell has below the lowest energy that is counted, as in the 2s bands of N, O and F, is left out, so its count can be short. That limit may run through a band here, so the marks and centres of H 1s and C 2p may depend on it."]}, "run_times": {"this_property": ["Our DFT code, r²SCAN+rVV10 single point with density of states (78 atoms, 36 k-points, 288-point k-mesh for the density of states): 4.1 min on 16 vCPUs (Intel Xeon)."]}}